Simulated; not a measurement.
{"material": "amorphous Si₆₉H₂₁C₁₀ at 2.066 g/cm³", "family": "covalent amorphous films", "design": {"base": "Si", "second": "H", "second_percent": 21, "third": "C", "third_percent": 10, "fourth": null, "fourth_percent": 0, "packing": 91}, "nominal_atomic_percent": {"C": 10.0, "H": 21.0, "Si": 69.0}, "method": "Learned potentials (NEPs) cooled 6 melts of about 114 atoms (starting temperature 3000 to 3200 K) at 7 to 28 K/ps, at the design's density. Of several coolings of each, the amorphous one of lowest energy was annealed by the learned potential PET-MAD. The amorphous ones were 6 from NEP89. r²SCAN+rVV10 then relaxed each glass's atoms at 0 K. Springs hindered gas molecules from forming while it was hot, and where there is Si they also hinder any O from bonding to C or H. The density is an input. So fast a quench leaves far more dangling bonds than a real film has, and the composition may really crystallise or unmix. VASP then calculated the cells in r²SCAN+rVV10 at one k-point, without spin. A cell counts as relaxed if no force is over 0.15 eV/Å. A learned potential proposes how the ions follow a strain or a field, and directions in which it slides are pinned. That can leave one cell's modulus a fifth too high. The moduli are Voigt's averages, an upper bound. Neighbours are counted within 0.4 Å of the sum of their covalent radii but not across four-membered rings, and their means are over the atoms other than hydrogen. The mean bond length averages each kind of bond's median, and leaves out bonds to hydrogen. The formation energy is from the elements' crystals and molecules, whose runs had their own cutoff and k-meshes, with no correction. The electrons' responses are plain r²SCAN's. The spectrum is of independent electrons on a finer mesh, with the empty bands raised by HSE06's shift. The index is at 633 nm, from ε∞ in a finite field, with that spectrum's dispersion. A defect's absorption can pull a cell's index below √ε∞.", "check_against_measurements": {"summary": "Against measurements on deposited films, at their measured densities, this method's mean error, and its root-mean-square error in a change, were: Young's modulus 15% high and 31% (9 cases, and 4 with no value); index 31% high and 76% (10 cases, and 7 with no value); dielectric constant κ 4% low and 23% (13 cases, and 1 with no value). Over amorphous materials of all sorts, they were 1% high and 2% for 50 bond lengths, and 1% high and 13% for 53 coordination numbers. The index did no better than predicting no change. No formation energy or thermal conductivity was compared.", "properties": {"Young's modulus": {"bar": "missed, with an error in a change of 31%, against a bar of 22% and 143% for predicting no change", "least_change_taken_as_resolved": "37%"}, "dielectric constant κ": {"bar": "missed, with an error in a change of 23%, against a bar of 15% and 40% for predicting no change", "least_change_taken_as_resolved": "27%"}, "mean bond length": {"bar": "missed, with an error in a change of 2.7% among films, against a bar of 2% and 22% for predicting no change", "least_change_taken_as_resolved": "4%"}, "mean coordination number": {"bar": "missed, with an error in a change of 13% (15% among films), against a bar of 10% and 69% for predicting no change", "least_change_taken_as_resolved": "17%"}}, "failed": {"refractive index": "an error in a change of 76%, against a bar of 3.5% and 18% for predicting no change"}}, "caution": "Some of these results are doubtful; see the notes after them.", "density_g_per_cm3": {"mean": 2.066, "standard_error": 0.0, "cells": 6}, "youngs_modulus_gpa": {"mean": 92.443, "standard_error": 2.378, "cells": 6}, "refractive_index": {"mean": 3.725, "standard_error": 0.065, "cells": 4}, "static_dielectric_constant": {"mean": 13.434, "standard_error": 0.941, "cells": 4}, "mean_coordination": {"mean": 3.954, "standard_error": 0.004, "cells": 6}, "mean_bond_length_angstrom": {"mean": 2.293, "standard_error": 0.006, "cells": 6}, "formation_energy_ev_per_atom": {"mean": 0.209, "standard_error": 0.014, "cells": 6}, "pressure_gpa": {"mean": -1.152, "standard_error": 0.376, "cells": 6}, "reuss_lower_bound_on_youngs_modulus_gpa": 90.184, "neighbours": {"C": {"C": {"number": 0.667, "median_distance_angstrom": 1.536}, "H": {"number": 1.217, "median_distance_angstrom": 1.096}, "Si": {"number": 1.928, "median_distance_angstrom": 1.908}}, "H": {"C": {"number": 0.583, "median_distance_angstrom": 1.096}, "Si": {"number": 0.424, "median_distance_angstrom": 1.495}}, "Si": {"C": {"number": 0.281, "median_distance_angstrom": 1.908}, "H": {"number": 0.129, "median_distance_angstrom": 1.495}, "Si": {"number": 3.565, "median_distance_angstrom": 2.374}}}, "notes_on_the_results": {"known_limit": "A later test found that the cells of amorphous Si₆₉H₂₁C₁₀ at 2.066 g/cm³ (a packing of 91) have partly unmixed. On average, Si is 94% of the atoms in a cell's richer half and 49% in the other, where a random mix would give about 76% and 62%. The means over the cells may therefore depend on their size, and needn't be a uniform film's. ", "remarks": ["Cell 1's response to a field is kept, but is doubtful. Its gap in r²SCAN is under 0.25 eV on the spectrum's finer mesh, and defect levels often inflate such a cell's ε∞, which here is 13.5.", "Where a cell's gap on that mesh is over 0.25 eV, ε∞ is 12.9, 10.5, 10.7.", "The cells together hold free molecules, which a real film might lose: 2 CH4.", "HSE06's highest filled and lowest empty levels at Γ, which may be a defect's, lie 0.49, 0.71, 0.95, 1.47 eV apart in the cells. It puts the six levels on each side of the gap 0.39 eV further apart, on average, than r²SCAN does.", "The cells' own indices are 3.600, 3.688, 3.733, 3.902.", "These cells' mean spectrum absorbs at the index's wavelength (α is about 100,000 cm⁻¹), so that figure is the real part."]}, "run_times": ["melt and quenches on learned NEPs in LAMMPS, and an anneal on PET-MAD-S 1.6, 6 runs (113 to 116 atoms): 3,147 to 6,275 s each on 4 vCPUs (AMD EPYC, Intel Xeon).", "r²SCAN+rVV10 relaxation in VASP, 6 runs (113 to 116 atoms): 353 to 1,254 s each on 16 vCPUs (AMD EPYC, Intel Xeon).", "r²SCAN response to a field in VASP, 4 runs (114 to 116 atoms): 716 to 1,497 s each on 16 vCPUs (AMD EPYC, Intel Xeon).", "r²SCAN+rVV10 force constants in VASP, 4 runs (114 to 116 atoms): 520 to 851 s each on 16 vCPUs (AMD EPYC, Intel Xeon).", "r²SCAN+rVV10 elastic constants in VASP, 6 runs (113 to 116 atoms): 705 to 1,360 s each on 16 vCPUs (AMD EPYC, Intel Xeon).", "HSE06 levels in VASP, 4 runs (114 to 116 atoms): 106 to 129 s each on 16 vCPUs (AMD EPYC, Intel Xeon).", "r²SCAN optical spectrum in VASP, 4 runs (114 to 116 atoms): 469 to 653 s each on 16 vCPUs (AMD EPYC, Intel Xeon)."]}